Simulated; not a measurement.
{"formula": "KSiH3", "space_group": "Pnma", "property": "Raman spectrum", "method": {"name": "harmonic modes at Γ, from force constants, Born charges and Raman tensors by perturbation theory in r²SCAN, with Placzek's formula for a powder's areas at 532 nm and 300 K, off resonance", "program": "The DFT code, with our own scripts for the modes, their symmetries and their areas", "known_error": "In our tests on 40 insulators, half of 110 measured Raman lines were met within 1.4%, and nine in ten within 7%; the line of largest area was the one that is measured strongest in 8 of 10 crystals (whose spectra we took from memory), and no efficiency was set against a measured one."}, "notes": ["Strongest means of largest area. Widths aren't calculated, and a narrow line may stand taller.", "Only a few kinds of bond are examined in naming a mode's motion, so it may also stretch others.", "The remaining notes are on the crystal's structure and ground state.", "The gap in r²SCAN is typically 20 to 30% too narrow, by our tests."], "caution": "Some of these results are doubtful; see the notes after them.", "values": {"lines_allowed_by_symmetry": 30, "strongest_line_cm-1": 137, "strongest_line_percent_of_area": 15, "strongest_line_efficiency_1e-9_per_cm_per_sr": 970, "total_efficiency_1e-9_per_cm_per_sr": 6500, "lines": [{"frequency_cm-1": 75, "symmetry": "Ag", "area_percent_of_strongest": 10, "kinetic_energy_and_motion": "K 80%, Si 17%"}, {"frequency_cm-1": 78, "symmetry": "B1g", "area_percent_of_strongest": 24, "kinetic_energy_and_motion": "K 67%, Si 31%"}, {"frequency_cm-1": 83, "symmetry": "Ag", "area_percent_of_strongest": 24, "kinetic_energy_and_motion": "K 91%"}, {"frequency_cm-1": 93, "symmetry": "B3g", "area_percent_of_strongest": "<1", "kinetic_energy_and_motion": "K 100%"}, {"frequency_cm-1": 94, "symmetry": "B2g", "area_percent_of_strongest": "<1", "kinetic_energy_and_motion": "K 73%, Si 25%"}, {"frequency_cm-1": 126, "symmetry": "B2g", "area_percent_of_strongest": "<1", "kinetic_energy_and_motion": "K 86%"}, {"frequency_cm-1": 135, "symmetry": "B3g", "area_percent_of_strongest": 89, "kinetic_energy_and_motion": "Si 94%; shifts SiH₃ groups"}, {"frequency_cm-1": 137, "symmetry": "Ag", "area_percent_of_strongest": 100, "kinetic_energy_and_motion": "Si 80%; shifts SiH₃ groups"}, {"frequency_cm-1": 147, "symmetry": "B1g", "area_percent_of_strongest": 23, "kinetic_energy_and_motion": "Si 64%, K 33%; shifts SiH₃ groups"}, {"frequency_cm-1": 164, "symmetry": "B2g", "area_percent_of_strongest": "<1", "kinetic_energy_and_motion": "Si 71%, K 24%; shifts SiH₃ groups"}, {"frequency_cm-1": 170, "symmetry": "B2g", "area_percent_of_strongest": 9, "kinetic_energy_and_motion": "Si 77%, K 17%; shifts SiH₃ groups"}, {"frequency_cm-1": 173, "symmetry": "Ag", "area_percent_of_strongest": 19, "kinetic_energy_and_motion": "Si 79%; shifts SiH₃ groups"}, {"frequency_cm-1": 379, "symmetry": "Ag", "area_percent_of_strongest": 60, "kinetic_energy_and_motion": "H 97%; turns SiH₃ groups"}, {"frequency_cm-1": 413, "symmetry": "B3g", "area_percent_of_strongest": 26, "kinetic_energy_and_motion": "H 100%; turns SiH₃ groups"}, {"frequency_cm-1": 422, "symmetry": "B2g", "area_percent_of_strongest": "<1", "kinetic_energy_and_motion": "H 99%; turns SiH₃ groups"}, {"frequency_cm-1": 439, "symmetry": "B1g", "area_percent_of_strongest": 14, "kinetic_energy_and_motion": "H 99%; turns SiH₃ groups"}, {"frequency_cm-1": 481, "symmetry": "B3g", "area_percent_of_strongest": 15, "kinetic_energy_and_motion": "H 99%; turns SiH₃ groups"}, {"frequency_cm-1": 490, "symmetry": "B1g", "area_percent_of_strongest": 1, "kinetic_energy_and_motion": "H 99%; turns SiH₃ groups"}, {"frequency_cm-1": 921, "symmetry": "Ag", "area_percent_of_strongest": 12, "kinetic_energy_and_motion": "H 94%; bends SiH₃ groups"}, {"frequency_cm-1": 927, "symmetry": "B2g", "area_percent_of_strongest": "<1", "kinetic_energy_and_motion": "H 94%; bends SiH₃ groups"}, {"frequency_cm-1": 992, "symmetry": "B1g", "area_percent_of_strongest": 1, "kinetic_energy_and_motion": "H 99%; bends SiH₃ groups"}, {"frequency_cm-1": 995, "symmetry": "B3g", "area_percent_of_strongest": 8, "kinetic_energy_and_motion": "H 99%; bends SiH₃ groups"}, {"frequency_cm-1": 1004, "symmetry": "Ag", "area_percent_of_strongest": 2, "kinetic_energy_and_motion": "H 98%; bends SiH₃ groups"}, {"frequency_cm-1": 1008, "symmetry": "B2g", "area_percent_of_strongest": 2, "kinetic_energy_and_motion": "H 99%; bends SiH₃ groups"}, {"frequency_cm-1": 1897, "symmetry": "B3g", "area_percent_of_strongest": 72, "kinetic_energy_and_motion": "H 97%; stretches Si–H antisymmetrically"}, {"frequency_cm-1": 1897, "symmetry": "B1g", "area_percent_of_strongest": 6, "kinetic_energy_and_motion": "H 97%; stretches Si–H antisymmetrically"}, {"frequency_cm-1": 1914, "symmetry": "Ag", "area_percent_of_strongest": 59, "kinetic_energy_and_motion": "H 97%; stretches Si–H"}, {"frequency_cm-1": 1928, "symmetry": "B2g", "area_percent_of_strongest": 10, "kinetic_energy_and_motion": "H 97%; stretches Si–H"}, {"frequency_cm-1": 1949, "symmetry": "Ag", "area_percent_of_strongest": 81, "kinetic_energy_and_motion": "H 97%; stretches Si–H"}, {"frequency_cm-1": 1986, "symmetry": "B2g", "area_percent_of_strongest": 2, "kinetic_energy_and_motion": "H 97%; stretches Si–H"}], "optical_modes_by_where_symmetry_allows_them": {"Raman": "9Ag + 6B1g + 9B2g + 6B3g", "infrared": "8B1u + 5B2u + 8B3u", "neither Raman nor infrared": "6Au"}, "mean_electronic_permittivity": 3.63}, "structure": {"cell": {"a": 8.761, "b": 5.343, "c": 6.832}, "sites": [["K", "4c", 0.188, 0.25, 0.1529], ["Si", "4c", 0.0463, 0.25, 0.6533], ["H", "4c", 0.3745, 0.25, 0.8051], ["H", "8d", 0.0794, 0.0408, 0.8033]], "relaxed_in": "r²SCAN", "starting_structure": "a measured one from the Crystallography Open Database"}, "ground_state": {"method": "r²SCAN", "program": "dft", "energy_above_hull_meV_per_atom": 40, "magnetic_order": "none"}, "notes_on_the_results": {"notes": ["The line at 135 cm⁻¹ is 89% as strong as the strongest, so a small error could make them change places.", "A spectrum might not resolve the strongest and the line at 135.2 cm⁻¹. As one line, they would have an efficiency of 1838 × 10⁻⁹ per cm and steradian, but only vibrations that symmetry makes equal count as one line here.", "For the three strongest lines, the sites with at least 15% of the kinetic energy are: Si (80%) in the Ag line at 137 cm⁻¹; Si (94%) in the B3g line at 135 cm⁻¹; H1 (78%) and H2 (19%) in the Ag line at 1949 cm⁻¹. An element's sites are numbered in the structure's order.", "With a least direct gap of only 2.70 eV in r²SCAN, the Raman strengths are rough, and in our test a gap of 1.2 eV gave ZnO the wrong strongest line. They grow fast as a gap narrows, so any error in the gap shows in them, and a laser of 2.33 eV that is near the real gap, or above it, gives other strengths, by resonance.", "A separate calculation of its harmonic spectrum, by frozen waves, found no imaginary mode at its own wavevectors."]}, "run_times": {"this_property": ["r²SCAN DFPT Γ-point phonons, permittivity and Born charges with their ground state (20 atoms, 54 k-points, further k-points of its own for the field's response): 29 s on 16 vCPUs (AMD EPYC).", "r²SCAN DFPT Raman tensors and χ⁽²⁾ with their ground state (20 atoms, 60 k-points, further k-points of its own for the field's response): 43 s on 16 vCPUs (Intel Xeon).", "Together these used 19 vCPU-minutes."]}}